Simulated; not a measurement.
{"formula": "Fe3Co", "space_group": "Cmmm", "property": "electric field gradients and quadrupole couplings", "method": {"name": "r²SCAN", "program": "dft", "known_error": "In our tests on 74 crystals, none a known magnet or with a U, 83 quadrupole couplings lay typically 10% from the measured ones, but small ones can be far off, and in four salts with nearly degenerate d orbitals Fe's Mössbauer splittings were mostly 1.6 to 3 times too large."}, "notes": ["The gradients are for atoms at rest. Vzz is the tensor's principal value of largest size. A coupling is the size of eQVzz/h, for the isotope's tabulated quadrupole moment Q (Stone, IAEA, INDC(NDS)-0833, 2021). A site's number counts its element's sites in the structure's order.", "The gradients are those of the magnetic state, whose order, uneven filling of the orbitals or slight distortion can give a site a gradient or an asymmetry that the structure's symmetry forbids. Where it makes a site's atoms differ, the largest is given. An NQR line leaves out the hyperfine field of that order, which would split it.", "The remaining notes are on the crystal's structure and ground state.", "r²SCAN puts the magnetic metals Cr, Fe and Co too low in energy beside many of their compounds, so one that has been made can seem unstable, most of all where that element is among its competing phases.", "r²SCAN can give a metal moments that are too large, or that the real one lacks, and can choose the wrong order."], "caution": "Some of these results are doubtful; see the notes after them.", "structure": {"cell": {"a": 5.706, "b": 11.34, "c": 2.835}, "sites": [["Fe", "4e", 0.25, 0.25, 0], ["Fe", "4g", 0.2448, 0, 0], ["Fe", "4j", 0, 0.3758, 0.5], ["Co", "4j", 0, 0.1258, 0.5]], "relaxed_in": "r²SCAN", "starting_structure": "a calculated one from the Alexandria database"}, "values": {"sites": {"Fe1": {"Vzz_1e21_V_per_m2": 2.0, "asymmetry": 0.84}, "Fe2": {"Vzz_1e21_V_per_m2": 0.06, "asymmetry": 0.2}, "Fe3": {"Vzz_1e21_V_per_m2": -0.76, "asymmetry": 0.38}, "Co": {"Vzz_1e21_V_per_m2": 0.55, "asymmetry": 0.91, "Vzz_axis": "along c", "isotope": "59Co", "quadrupole_coupling_size_MHz": 5.63, "highest_NQR_line_MHz": 1.1}}}, "ground_state": {"method": "r²SCAN", "program": "dft", "energy_above_hull_meV_per_atom": 4, "magnetic_order": "ferromagnetic"}, "notes_on_the_results": {"notes": ["By Löwdin's projections, Co's d orbitals hold 7.78 electrons, and dxy + dx²−y² − (dxz + dyz)/2 − dz² is 0.00, with z along the axis of Vzz. These counts move charge from anions to cations, so they compare only between sites with like neighbours, and to about 0.03 electron. A positive imbalance makes Vzz more positive, but uneven p orbitals, which aren't counted, often outweigh it.", "At Fe1, Fe2 and Fe3, a coarser mesh of k-points may change the gradient by up to a quarter, or by 0.04 × 10²¹ V/m² where it is small.", "Where the asymmetry is near 1, Vzz's sign and axis say little."]}, "run_times": {"this_property": ["r²SCAN single point with electric field gradients, 2 runs (8 atoms, spin-polarised): 53 s (1,920 k-points) and 1.7 min (4,000 k-points) on 16 vCPUs (AMD EPYC).", "r²SCAN single point (8 atoms, 864 k-points, spin-polarised): 36 s on 16 vCPUs (AMD EPYC).", "Together these used 51 vCPU-minutes."]}}